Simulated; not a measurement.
{"formula": "KAgCeCl6", "space_group": "P-31c", "property": "effective masses", "method": {"name": "r²SCAN+rVV10 without spin–orbit coupling or phonons, as the bare bands' conductivity masses, averaged over each edge's carriers at 300 K", "program": "The DFT code and BoltzTraP2 26.3.1"}, "notes": ["A carrier's mass is the harmonic mean over directions.", "The distance to the next band is the least at one k-point, among the states within 0.1 eV of the edge.", "A density-of-states mass gives the effective density of states at 300 K, and can lie under the conductivity mass where a band isn't parabolic.", "Values are capped at 50 mₑ. A heavier mass is only rough, and the interpolation's noise can make it far too light.", "Coordinates of k are in the reciprocal axes of the conventional cell.", "The remaining notes are on the crystal's structure and ground state.", "r²SCAN+rVV10 puts Cu's and Ag's filled d levels too high, so such a compound's gap is typically 1 to 2 eV too narrow, and can close."], "caution": "Some of these results are doubtful; see the notes after them.", "values": {"electron_mass_mₑ": "over 50", "electron_masses_by_direction_mₑ": {"in the ab plane": "over 50", "along c": "over 50"}, "electron_density_of_states_mass_mₑ": 43, "effective_density_of_conduction_states_at_300_K_per_cm3": 7e+21, "conduction_bottom_at": "Γ", "distance_to_the_next_conduction_band_eV": 0.0, "hole_mass_mₑ": 34, "hole_masses_by_direction_mₑ": {"in the ab plane": 24, "along c": "over 50"}, "hole_density_of_states_mass_mₑ": 21, "effective_density_of_valence_states_at_300_K_per_cm3": 2.4e+21, "valence_top_at": "near k = (0.67, −0.33, 0.33)", "distance_to_the_next_valence_band_eV": 0.0}, "structure": {"cell": {"a": 6.838, "c": 13.43}, "sites": [["K", "2b", 0, 0, 0], ["Ag", "2c", "1/3", "2/3", 0.25], ["Ce", "2d", "2/3", "1/3", 0.25], ["Cl", "12i", 0.0092, 0.3667, 0.6347]], "relaxed_in": "r²SCAN+rVV10", "starting_structure": "a calculated one from the Alexandria database"}, "ground_state": {"method": "r²SCAN+rVV10", "program": "dft", "energy_above_hull_meV_per_atom": 28, "magnetic_order": "none"}, "notes_on_the_results": {"notes": ["The conduction band comes within 0.02 eV of its bottom at a point near k = (0.67, −0.33, 0.33) too.", "Electrons, whose edge lies at Γ: 10000 mₑ in the ab plane and 52000 along c, with a harmonic mean of 14000. Their band comes within 0.02 eV of that edge at a point near k = (0.67, −0.33, 0.33), where the gap counts as direct. Their density-of-states mass, with all bands and valleys, is 42.5 mₑ. Two bands meet at the edge, to within 5 meV.", "Holes, whose edge lies at a point near k = (0.67, −0.33, 0.33): 24.1 mₑ in the ab plane and 200 along c, with a harmonic mean of 34.1. Their density-of-states mass, with all bands and valleys, is 20.7 mₑ. At the edge's own wavevector, the next band lies 0.03 eV lower. Among the states within 0.1 eV of the edge, that vertical distance falls to zero.", "The gap of these bands, 0.78 eV, is well under HSE06's with spin–orbit coupling, 1.92, so their edges may be other states than the real ones, or have other shapes.", "The conduction band may be cerium's 4f, which r²SCAN misplaces.", "A check of the slopes at some points suggests that the interpolation makes the electrons about 10% too heavy."], "on_the_method": {"known_error": "We have no test on bands as narrow as its electrons' and holes', whose masses depend strongly on the functional, and whose real carriers often hop as small polarons."}}, "run_times": {"this_property": ["r²SCAN+rVV10 single point with band energies, 4 runs (18 atoms, 48 k-points): from 7 s (bands at 17 k-points) to 94 s (bands at 320 k-points) on 16 vCPUs (Intel Xeon), summing to 3.2 min.", "r²SCAN+rVV10 single point with band energies (18 atoms, 48 k-points, bands at 1 k-point): 18 s on 4 vCPUs (Intel Xeon).", "BoltzTraP2, band interpolation and Boltzmann transport (18 atoms, 18 bands, 41 irreducible k-points): 4 s on 4 vCPUs (AMD EPYC).", "Together these used 52 vCPU-minutes."]}}